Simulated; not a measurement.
{"formula": "Cs2ZnBr4", "space_group": "Pnma", "property": "effective masses", "method": {"name": "r²SCAN+rVV10 without spin–orbit coupling or phonons, as the bare bands' conductivity masses, averaged over each edge's carriers at 300 K", "program": "The DFT code and BoltzTraP2 26.3.1", "known_error": "In our tests against HSE06 with spin–orbit coupling, r²SCAN's mean masses were 8% off for the electrons of 12 semiconductors and 13% off for the holes of nine, which were mostly too light."}, "notes": ["A carrier's mass is the harmonic mean over directions.", "The distance to the next band is the least at one k-point, among the states within 0.1 eV of the edge.", "The remaining notes are on the crystal's structure and ground state.", "The gap of a halide in r²SCAN+rVV10 is typically 25 to 35% too narrow, by our tests."], "structure": {"cell": {"a": 10.167, "b": 7.628, "c": 13.268}, "sites": [["Cs", "4c", 0.0264, 0.25, 0.1657], ["Cs", "4c", 0.3623, 0.25, 0.8971], ["Zn", "4c", 0.2609, 0.25, 0.5789], ["Br", "4c", 0.1889, 0.25, 0.4065], ["Br", "4c", 0.4953, 0.25, 0.6062], ["Br", "8d", 0.1681, -0.0067, 0.6543]], "relaxed_in": "r²SCAN+rVV10", "starting_structure": "a measured one from the Crystallography Open Database"}, "values": {"electron_mass_mₑ": 0.38, "electron_masses_by_direction_mₑ": {"along b": 0.37, "along a": 0.39, "along c": 0.4}, "electron_density_of_states_mass_mₑ": 0.38, "effective_density_of_conduction_states_at_300_K_per_cm3": 5.8e+18, "conduction_bottom_at": "Γ", "distance_to_the_next_conduction_band_eV": 0.54, "hole_mass_mₑ": 1.4, "hole_masses_by_direction_mₑ": {"along b": 0.53, "along c": 8.7, "along a": 8.7}, "hole_density_of_states_mass_mₑ": 2.7, "effective_density_of_valence_states_at_300_K_per_cm3": 1.1e+20, "valence_top_at": "Γ", "distance_to_the_next_valence_band_eV": 0.0}, "ground_state": {"method": "r²SCAN+rVV10", "program": "dft", "energy_above_hull_meV_per_atom": 0, "magnetic_order": "none"}, "run_times": {"this_property": ["r²SCAN+rVV10 single point with band energies, 6 runs (28 atoms, 12 k-points): from 22 s (bands at 16 k-points) to 9.6 min (bands at 320 k-points) on 16 vCPUs (AMD EPYC), summing to 15 min.", "BoltzTraP2, band interpolation and Boltzmann transport (28 atoms, 16 bands, 388 irreducible k-points): 6 s on 4 vCPUs (Intel Xeon).", "Together these used 3.9 vCPU-hours."]}}